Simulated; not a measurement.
{"formula": "La2Ni3PdP4", "space_group": "P-4m2", "property": "orbital make-up of the electronic states", "method": {"name": "r²SCAN, with Löwdin's projections of the states", "program": "our DFT code", "known_error": "In our tests on 61 crystals, our DFT code and VASP agreed within 0.05 eV on a centre and 1 point on a share nine times in ten, but another choice of orbitals often changes a share by 10 to 60% of itself, and typically moves a centre by 0.1 eV, or by 0.3 for an early metal's d and 0.7 for a metal's p."}, "notes": ["Our DFT code projects the states on free atoms' orbitals, made orthogonal by Löwdin's method, and our own script averages over energy, so counts and shares are approximate.", "A shell's centre is the mean energy of the middle 80% of its filled states, over all its element's atoms, and its marks are the means around their 10% and 90% points. Its count includes its share of the bonds, so a formally empty shell has one too.", "Energies are from the Fermi level, and states are counted down to −12 eV, or −17 for La 5d and P 3p. A shell may have gaps between its marks, so its centre is a mean and needn't be a level. Weight in a distant band can pull a mark far out, and the centre too.", "Densities of states are of both spins, and are converged to about 5%, except beside narrow peaks and in dips. Those at the Fermi level are averaged over about 0.1 eV, so beside a steep edge they take in its tail.", "The rest of the states lies in shells that aren't named, such as most elements' outer s, or in no orbital, as between the atoms. Most metals' empty p shells aren't projected on, so their neighbours' counts and shares take in part of that weight.", "The d shell of La is wide enough to take in part of the neighbours' states, so its weight in the filled states and at the Fermi level can be too high.", "The f shell of La is empty in the free atom, so its count is mixed in from other states, and its weight in the filled states and at the Fermi level depends much on the projection."], "structure": {"cell": {"a": 4.158, "c": 9.287}, "sites": [["La", "2g", 0, 0.5, 0.2568], ["Ni", "1a", 0, 0, 0], ["Ni", "2g", 0, 0.5, 0.6068], ["Pd", "1b", 0.5, 0.5, 0], ["P", "1c", 0.5, 0.5, 0.5], ["P", "1d", 0, 0, 0.5], ["P", "2g", 0, 0.5, 0.8623]], "relaxed_in": "r²SCAN", "starting_structure": "a calculated one from the Alexandria database"}, "values": {"filled_shells": {"La 5d": {"electrons_per_atom": 2.3, "centre_eV": null, "lower_mark_eV": null, "upper_mark_eV": -0.6}, "La 4f": {"electrons_per_atom": 0.2, "centre_eV": -2.29, "lower_mark_eV": -6.2, "upper_mark_eV": -0.3}, "Ni 3d": {"electrons_per_atom": 8.8, "centre_eV": -2.33, "lower_mark_eV": -4.3, "upper_mark_eV": -0.9}, "Pd 4d": {"electrons_per_atom": 9.2, "centre_eV": -3.84, "lower_mark_eV": -5.6, "upper_mark_eV": -1.6}, "P 3p": {"electrons_per_atom": 3.7, "centre_eV": -4.2, "lower_mark_eV": -6.6, "upper_mark_eV": -1.2}}, "states_at_the_fermi_level_per_eV_per_atom": 0.37, "mean_states_per_eV_per_atom_in_ranges_from_the_fermi_level": {"−1.5 to 0 eV": 0.64, "−0.3 to 0 eV": 0.45, "0 to 0.3 eV": 0.38, "0 to 1.5 eV": 0.33}, "shares_at_the_fermi_level_percent": {"Ni 3d": 39, "P 3p": 28, "La 5d": 13, "Pd 4d": 9, "La 4f": 4, "the rest": 7}, "states_at_the_fermi_level_per_eV_per_atom_of_its_element": {"La 5d": 0.25, "La 4f": 0.073, "Ni 3d": 0.48, "Pd 4d": 0.34, "P 3p": 0.26}}, "ground_state": {"method": "r²SCAN", "program": "our DFT code", "energy_above_hull_meV_per_atom": 20, "magnetic_order": "none"}, "notes_on_the_results": {"notes": ["Part of La 5d lies far down, among the s bands, which pull its lower mark down to −10.1 eV, and can pull its centre too, which comes out at −3.56 eV, so neither is given as a value.", "Within 1.5 eV of the Fermi level the density of states, per eV and atom and averaged over about 0.1 eV, is highest (1.13) at the lower end of that range. Within 1.5 eV of the Fermi level it is lowest (0.21) at +1.05 eV."]}, "run_times": {"this_property": ["Our DFT code, r²SCAN single point with density of states (10 atoms, 324 k-points, 1,792-point k-mesh for the density of states): 28 s on 16 vCPUs (AMD EPYC)."]}}